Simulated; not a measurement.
{"formula": "InSiTe", "space_group": "R-3m", "property": "surface energy and band edges", "of": {"face": "(0 0 0 1)", "termination": "Te, with In at 1.49 Å beneath it as cut"}, "method": {"name": "r²SCAN+rVV10 on a slab, with HSE06 for the band edges that are marked so", "program": "dft", "known_error": "In our tests on ten faces, ionisation energies were on average 0.4 eV off in HSE06 and 0.8 in r²SCAN, and up to 1.1 and 1.7 too low (MgO), and seven faces' affinities 0.3 and 0.4 eV off on average, and up to 0.9 and 1.2; the surface energy is untested."}, "notes": ["Layers, chains or molecules can stay where the learned potential left them, with forces under the limit, so the outer atoms' moves are unsure.", "The cut breaks no bond between nearest neighbours.", "The slab is bare and stoichiometric. A learned potential (PET-OMat) chose its cut and starting positions, from which r²SCAN+rVV10 relaxed it, with its middle held. A reconstruction may have been missed.", "The remaining notes are on the crystal's structure and ground state.", "Without spin–orbit coupling, a narrow gap in r²SCAN+rVV10 of a compound of Sb, Te, Hg or Tl can be too wide as well as too narrow.", "With spin–orbit coupling a gap in r²SCAN+rVV10 is usually too narrow, so it needn't be nearer the real one than the gap without."], "caution": "The crystal's structure or ground state is in some doubt; see the notes after the results.", "structure": {"cell": {"a": 4.104, "c": 36.788}, "sites": [["In", "6c", 0, 0, 0.2463], ["Si", "6c", 0, 0, 0.1761], ["Te", "6c", 0, 0, 0.3799]], "relaxed_in": "r²SCAN+rVV10", "starting_structure": "a guess, made by putting other elements into a structure that a learned potential had relaxed, and scaling its cell", "slab": {"atoms": 12, "thickness_A": 24.5, "surface_cell": {"a": 4.1, "b": 4.1, "gamma": 120.0}}}, "values": {"surface_energy_J_per_m2": 0.13, "cleavage_energy_meV_per_A2": 16.7, "ionisation_energy_eV": 4.85, "electron_affinity_eV": 4.25, "ionisation_energy_hse06_eV": 5.02, "electron_affinity_hse06_eV": 4.11, "gap_at_face_eV": 0.61, "tensile_surface_stress_averaged_over_directions_N_per_m": 0.0, "outer_atoms_move_out_from_slab_middle_A": {"Te": 0.0}}, "ground_state": {"method": "r²SCAN+rVV10", "program": "dft", "energy_above_hull_meV_per_atom": 100, "magnetic_order": "none"}, "notes_on_the_results": {"notes": ["The values leave out spin–orbit coupling, which takes the crystal's gap from 0.61 to 0.50 eV, and can move both band edges.", "The remaining notes are on the crystal's structure and ground state.", "The crystal's relaxation moved far from the starting structure."]}, "run_times": {"this_property": ["The learned potential PET-OMat, first guess at the structure, which DFT may not use (6 atoms): 11 s on 4 vCPUs (AMD EPYC).", "The learned potential PET-OMat, screening and relaxations of candidate slabs (at most 128 atoms, 13 faces): 5.8 min on 16 vCPUs (AMD EPYC).", "r²SCAN+rVV10 relaxation in a fixed cell (6 atoms, 36 k-points, cell with vacuum, 2 steps): 9 s on 4 vCPUs (AMD EPYC).", "r²SCAN+rVV10 relaxation in a fixed cell (12 atoms, 36 k-points, cell with vacuum, 2 steps): 6 s on 16 vCPUs (AMD EPYC).", "r²SCAN+rVV10 single point, 4 runs: from 6 s (6 atoms, 16 k-points, cell with vacuum) to 10 s (12 atoms, 49 k-points, cell with vacuum) on 4 vCPUs (AMD EPYC), summing to 32 s.", "r²SCAN+rVV10 single point with band energies (12 atoms, 49 k-points, bands at 16 k-points, cell with vacuum): 5 s on 16 vCPUs (AMD EPYC).", "r²SCAN+rVV10 single point with band energies, 2 runs (6 atoms, bands at 1 k-point): 6 s (100 k-points) and 7 s (98 k-points) on 4 vCPUs (AMD EPYC).", "HSE06 single point with band energies (6 atoms, 100 k-points, bands at 1 k-point): 21 s on 16 vCPUs (AMD EPYC).", "HSE06 single point (6 atoms, 16 k-points, cell with vacuum): 8 s on 16 vCPUs (AMD EPYC).", "Together these used 1.8 vCPU-hours."]}}